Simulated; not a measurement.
{"material": "Cu(111) on ZrN(110) (rock salt structure)", "family": "metal films on conducting carbides and nitrides", "design": {"metal": "Cu(111)", "substrate": "ZrN(110)"}, "interface": "Cu(111) on ZrN(110) (rock salt structure)", "metal_structure": "fcc", "model": "A clean film on a clean face, at 0 K. It is strained to a common cell with at least six of its atoms to a layer, and never to a smaller one or a multiple of that, even where the two lattices match, so it usually meets the face at many different sites. The work of adhesion is the work to part them, or twice the metal's surface energy if that is less. The contact angle follows from it by the Young–Dupré equation.", "method": "r²SCAN+rVV10 with PAW at 450 eV, in the DFT code. The learned potential PET-MAD searched for the face's reconstruction and the film's placing, and DFT relaxed the lowest that it found, with the ceramic's lower half held and the film's outer layers rigid. There is no dipole correction. Each material's crystal and surface energy, and an insulator's band edges, were calculated once beforehand, and aren't among this design's timed runs.", "check_against_measurements": {"summary": "The work of adhesion was compared with published wetting, mostly read at second hand (Samsonov 1980, Xiao 1996, Nicholas 1998, Frage 2002, and others). Nearly all is of liquid drops, whose works were divided by 0.78, the median ratio of the liquids' measured tensions to the calculated surface energies. Only six pairs on these crystals were scored, too few for a verdict. Changes between Ag, Cu, Co and Ni on TiN were 0.89 J/m² off, against 1.68 for predicting none. The one change of substrate was 2.7 J/m² off, against a single doubtful angle for Co on ZrN, so the least change is supported only for a change of metal. On TiN and TiC, Ag, Cu, Co and Sn came out 0.5 to 1.2 J/m² too high. Pairs that reacted in the laboratory or were disputed were left out, though some are allowed here, such as Co on TiC. The angle was not scored, and the height is unchecked. Those six are all on the rock salt structure. Two that were found later, Cu on Mo₂C and Ag on Ti₂SnC, were missed by 0.1 and 0.2 J/m². The second was calculated to wet fully, so its value is just twice silver's surface energy. The other structures are unchecked, as are films of Sb, Bi and compounds.", "properties": {"work of adhesion": {"bar": "missed, with an error in a change of 1.30 J/m² where at most 0.45 was allowed, on 4 independent changes where 8 were needed", "least_change_taken_as_resolved": "1.5 J/m²"}}}, "caution": "Some of these results are doubtful; see the notes after them.", "work_of_adhesion_J_per_m2": 2.73, "work_to_part_J_per_m2": 2.73, "work_to_part_before_sides_relax_J_per_m2": 3.2, "work_to_part_by_PET_MAD_J_per_m2": 2.35, "contact_angle_degrees": 62, "metal_surface_energy_J_per_m2": 1.85, "ceramic_surface_energy_mean_of_both_faces_J_per_m2": 3.06, "first_layer_above_highest_ceramic_atom_angstrom": 2.25, "first_layer_to_nearest_ceramic_atom": {"Cu–Zr": {"least_angstrom": 2.63, "mean_angstrom": 2.79}, "Cu–N": {"least_angstrom": 2.14, "mean_angstrom": 2.83}}, "area_angstrom2": 59.3, "film_principal_strains": [0.0229, -0.0408], "angle_as_laid_between_film_shortest_in_plane_bond_and_face_shortest_repeat_degrees": 19.5, "k_mesh": [4, 3, 1], "structure_relaxed_by_PET_MAD": {"cell_angstrom": [[6.473, 0.0, 0.0], [0.0, 9.154, 0.0], [0.0, 0.0, 27.528]], "elements": ["Zr", "Zr", "Zr", "Zr", "N", "N", "N", "N", "Zr", "Zr", "Zr", "Zr", "N", "N", "N", "N", "Zr", "Zr", "Zr", "Zr", "N", "N", "N", "N", "Zr", "Zr", "Zr", "Zr", "N", "N", "N", "N", "Zr", "Zr", "Zr", "Zr", "N", "N", "N", "N", "Zr", "Zr", "Zr", "Zr", "N", "N", "N", "N", "Cu", "Cu", "Cu", "Cu", "Cu", "Cu", "Cu", "Cu", "Cu", "Cu", "Cu", "Cu", "Cu", "Cu", "Cu", "Cu", "Cu", "Cu", "Cu", "Cu", "Cu", "Cu", "Cu", "Cu", "Cu", "Cu", "Cu", "Cu", "Cu", "Cu", "Cu", "Cu", "Cu", "Cu", "Cu", "Cu", "Cu", "Cu", "Cu", "Cu", "Cu", "Cu", "Cu", "Cu"], "positions_angstrom": [[1.619, 2.29, 5.529], [1.619, 6.868, 5.529], [4.856, 2.29, 5.529], [4.856, 6.868, 5.529], [1.619, 0.0, 5.5], [1.619, 4.578, 5.5], [4.856, 0.0, 5.5], [4.856, 4.578, 5.5], [0.001, 0.001, 6.931], [0.001, 4.578, 6.931], [3.238, 0.001, 6.931], [3.238, 4.578, 6.931], [0.001, 2.29, 6.994], [0.001, 6.867, 6.994], [3.237, 2.29, 6.994], [3.237, 6.867, 6.994], [1.618, 2.289, 8.634], [1.618, 6.866, 8.634], [4.855, 2.289, 8.634], [4.855, 6.866, 8.634], [1.618, 0.0, 8.634], [1.618, 4.577, 8.634], [4.855, 0.0, 8.634], [4.855, 4.577, 8.634], [-0.004, 0.003, 10.286], [-0.003, 4.571, 10.282], [3.233, 0.008, 10.282], [3.234, 4.576, 10.288], [-0.009, 2.285, 10.262], [-0.016, 6.863, 10.27], [3.244, 2.292, 10.262], [3.251, 6.869, 10.272], [1.613, 2.289, 11.929], [1.613, 6.865, 11.9], [4.849, 2.288, 11.96], [4.851, 6.865, 11.982], [1.613, -0.001, 11.933], [1.62, 4.573, 11.933], [4.845, -0.006, 11.949], [4.856, 4.578, 11.949], [-0.003, -0.001, 13.478], [0.018, 4.544, 13.474], [3.21, 0.026, 13.476], [3.232, 4.58, 13.482], [0.012, 2.251, 13.403], [0.011, 6.837, 13.397], [3.219, 2.324, 13.399], [3.218, 6.897, 13.395], [6.312, 8.418, 16.009], [10.372, 7.676, 15.787], [8.074, 6.847, 14.845], [6.833, 11.122, 15.515], [4.571, 10.071, 15.832], [8.519, 9.311, 15.877], [7.616, 13.53, 15.882], [5.099, 12.8, 15.824], [9.322, 11.742, 15.494], [5.745, 15.181, 15.766], [9.812, 14.434, 16.024], [7.735, 8.278, 17.966], [5.349, 7.425, 17.945], [9.488, 6.655, 17.944], [8.337, 10.832, 17.781], [6.012, 9.994, 17.89], [10.08, 9.128, 17.905], [8.926, 13.251, 17.955], [6.559, 12.438, 17.857], [10.676, 11.603, 17.832], [7.18, 14.974, 17.85], [4.826, 14.129, 17.938], [9.194, 8.025, 19.972], [6.84, 7.193, 19.972], [4.486, 6.361, 19.972], [9.782, 10.522, 19.972], [7.428, 9.69, 19.972], [5.075, 8.858, 19.972], [10.371, 13.019, 19.972], [8.017, 12.186, 19.972], [5.663, 11.354, 19.972], [8.605, 14.683, 19.972], [6.252, 13.851, 19.972], [6.448, 8.58, 22.028], [10.567, 7.748, 22.028], [8.213, 6.916, 22.028], [7.036, 11.077, 22.028], [4.682, 10.245, 22.028], [8.802, 9.412, 22.028], [7.625, 13.574, 22.028], [5.271, 12.741, 22.028], [9.39, 11.909, 22.028], [5.859, 15.238, 22.028], [9.978, 14.406, 22.028]]}, "structure_relaxed_by_DFT": {"cell_angstrom": [[6.473, 0.0, 0.0], [0.0, 9.154, 0.0], [0.0, 0.0, 27.528]], "elements": ["Zr", "Zr", "Zr", "Zr", "N", "N", "N", "N", "Zr", "Zr", "Zr", "Zr", "N", "N", "N", "N", "Zr", "Zr", "Zr", "Zr", "N", "N", "N", "N", "Zr", "Zr", "Zr", "Zr", "N", "N", "N", "N", "Zr", "Zr", "Zr", "Zr", "N", "N", "N", "N", "Zr", "Zr", "Zr", "Zr", "N", "N", "N", "N", "Cu", "Cu", "Cu", "Cu", "Cu", "Cu", "Cu", "Cu", "Cu", "Cu", "Cu", "Cu", "Cu", "Cu", "Cu", "Cu", "Cu", "Cu", "Cu", "Cu", "Cu", "Cu", "Cu", "Cu", "Cu", "Cu", "Cu", "Cu", "Cu", "Cu", "Cu", "Cu", "Cu", "Cu", "Cu", "Cu", "Cu", "Cu", "Cu", "Cu", "Cu", "Cu", "Cu", "Cu"], "positions_angstrom": [[1.619, 2.29, 5.529], [1.619, 6.868, 5.529], [4.856, 2.29, 5.529], [4.856, 6.868, 5.529], [1.619, 0.0, 5.5], [1.619, 4.578, 5.5], [4.856, 0.0, 5.5], [4.856, 4.578, 5.5], [0.001, 0.001, 6.931], [0.001, 4.578, 6.931], [3.238, 0.001, 6.931], [3.238, 4.578, 6.931], [0.001, 2.29, 6.994], [0.001, 6.867, 6.994], [3.237, 2.29, 6.994], [3.237, 6.867, 6.994], [1.618, 2.289, 8.634], [1.618, 6.866, 8.634], [4.855, 2.289, 8.634], [4.855, 6.866, 8.634], [1.618, 0.0, 8.634], [1.618, 4.577, 8.634], [4.855, 0.0, 8.634], [4.855, 4.577, 8.634], [-0.004, 0.004, 10.296], [-0.004, 4.568, 10.296], [3.24, 0.008, 10.295], [3.237, 4.57, 10.295], [-0.006, 2.285, 10.26], [-0.01, 6.863, 10.255], [3.24, 2.289, 10.26], [3.246, 6.866, 10.254], [1.616, 2.288, 11.923], [1.617, 6.864, 11.905], [4.851, 2.286, 11.951], [4.854, 6.864, 11.967], [1.618, -0.002, 11.91], [1.615, 4.575, 11.909], [4.852, -0.006, 11.919], [4.855, 4.581, 11.919], [0.002, 0.011, 13.462], [0.01, 4.539, 13.462], [3.222, 0.028, 13.46], [3.232, 4.57, 13.458], [0.005, 2.256, 13.402], [0.016, 6.837, 13.361], [3.225, 2.317, 13.4], [3.216, 6.89, 13.362], [6.309, 8.437, 15.984], [10.373, 7.681, 15.811], [8.067, 6.858, 14.829], [6.822, 11.125, 15.516], [4.55, 10.07, 15.83], [8.525, 9.304, 15.865], [7.601, 13.55, 15.871], [5.1, 12.82, 15.818], [9.308, 11.753, 15.483], [5.738, 15.192, 15.797], [9.801, 14.437, 15.996], [7.742, 8.269, 17.932], [5.364, 7.426, 17.917], [9.498, 6.652, 17.916], [8.346, 10.824, 17.754], [6.019, 9.991, 17.861], [10.085, 9.123, 17.899], [8.938, 13.241, 17.916], [6.572, 12.441, 17.83], [10.69, 11.605, 17.807], [7.192, 14.974, 17.84], [4.825, 14.125, 17.914], [9.197, 8.028, 19.932], [6.843, 7.196, 19.932], [4.489, 6.364, 19.932], [9.785, 10.524, 19.932], [7.431, 9.692, 19.932], [5.077, 8.86, 19.932], [10.374, 13.021, 19.932], [8.02, 12.189, 19.932], [5.666, 11.357, 19.932], [8.608, 14.686, 19.932], [6.254, 13.853, 19.932], [6.45, 8.583, 21.988], [10.57, 7.75, 21.988], [8.216, 6.918, 21.988], [7.039, 11.079, 21.988], [4.685, 10.247, 21.988], [8.804, 9.415, 21.988], [7.627, 13.576, 21.988], [5.274, 12.744, 21.988], [9.393, 11.912, 21.988], [5.862, 15.24, 21.988], [9.981, 14.408, 21.988]]}, "notes_on_the_results": {"known_limit": "Some atoms of the film's first layer have been pulled away from its other layers, to over 1.3 times their distance as laid. Parting the film just behind that layer wasn't calculated. "}, "run_times": ["search of a film's placings with PET-MAD (92 atoms): 63 s on 16 vCPUs (AMD EPYC).", "r²SCAN+rVV10 relaxation of a slab, 5 runs (44 to 92 atoms): 25 to 520 s each on 16 vCPUs (AMD EPYC)."]}